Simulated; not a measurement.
{"formula": "ZnBeGe2N4", "space_group": "I-4", "property": "electric field gradients and quadrupole couplings", "method": {"name": "r²SCAN", "program": "dft", "known_error": "In our tests on 74 crystals, 83 quadrupole couplings of various elements lay typically 10% from the measured ones, and within 25% four times in five, though small ones can be far off."}, "notes": ["The gradients are for atoms at rest. Vzz is the tensor's principal value of largest size. A coupling is the size of eQVzz/h, for the isotope's tabulated quadrupole moment Q (Stone, IAEA, INDC(NDS)-0833, 2021). A site's number counts its element's sites in the structure's order.", "The remaining notes are on the crystal's structure and ground state.", "The gap in r²SCAN is typically 20 to 30% too narrow, by our tests."], "caution": "Some of these results are doubtful; see the notes after them.", "structure": {"cell": {"a": 4.352, "c": 8.648}, "sites": [["Zn", "2a", 0, 0, 0], ["Be", "2c", 0, 0.5, 0.25], ["Ge", "2b", 0, 0, 0.5], ["Ge", "2d", 0, 0.5, 0.75], ["N", "8g", 0.2286, 0.2429, 0.3658]], "relaxed_in": "r²SCAN", "starting_structure": "a calculated one from the Open Quantum Materials Database"}, "values": {"sites": {"Zn": {"Vzz_1e21_V_per_m2": -0.13, "asymmetry": 0.0, "isotope": "67Zn", "quadrupole_coupling_size_MHz": 0.383, "highest_NQR_line_MHz": 0.115}, "Be": {"Vzz_1e21_V_per_m2": 0.11, "asymmetry": 0.0, "isotope": "9Be", "quadrupole_coupling_size_MHz": 0.141, "highest_NQR_line_MHz": 0.071}, "Ge1": {"Vzz_1e21_V_per_m2": -4.47, "asymmetry": 0.0, "isotope": "73Ge", "quadrupole_coupling_size_MHz": 21.2, "highest_NQR_line_MHz": 3.53}, "Ge2": {"Vzz_1e21_V_per_m2": 2.49, "asymmetry": 0.0, "isotope": "73Ge", "quadrupole_coupling_size_MHz": 11.8, "highest_NQR_line_MHz": 1.96}, "N": {"Vzz_1e21_V_per_m2": 3.59, "asymmetry": 0.99, "isotope": "14N", "quadrupole_coupling_size_MHz": 1.77, "highest_NQR_line_MHz": 1.77}}}, "ground_state": {"method": "r²SCAN", "program": "dft", "energy_above_hull_meV_per_atom": 38, "magnetic_order": "none"}, "notes_on_the_results": {"notes": ["By Löwdin's projections, N's p orbital along the axis of Vzz holds 1.35 electrons, and the two across it 1.55 each on average. These counts move charge from anions to cations, so they compare only between sites with like neighbours, and to about 0.03 electron. So small an imbalance says little about the gradient.", "Where the asymmetry is near 1, Vzz's sign and axis say little."]}, "run_times": {"this_property": ["r²SCAN single point with electric field gradients (8 atoms, 432 k-points): 9 s on 4 vCPUs (Intel Xeon).", "r²SCAN single point (8 atoms, 432 k-points): 11 s on 4 vCPUs (Intel Xeon).", "Together these used 80 vCPU-seconds."]}}